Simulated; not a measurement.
{"formula": "Li2PtAu5", "space_group": "I4/mmm", "property": "plasma frequency and Fermi velocity", "method": {"name": "r²SCAN", "program": "The DFT code and BoltzTraP2 26.3.1", "known_error": "In our tests on 28 metals, its plasma frequencies missed the measured ones by 13% in the median and were mostly too high, most of all in the magnets Fe and FeSn, at 1.7 and 2.6 times the measured."}, "notes": ["BoltzTraP2 interpolated the bands from 150 irreducible k-points. The sums over the Fermi surface are at 300 K, without spin–orbit coupling. The plasma frequency is Drude's, unscreened. All electrons are taken to have one mean free path λ, which isn't calculated. Correlations that make electrons heavier are left out."], "structure": {"cell": {"a": 5.663, "c": 7.935}, "sites": [["Li", "4c", 0, 0.5, 0], ["Pt", "2a", 0, 0, 0], ["Au", "2b", 0, 0, 0.5], ["Au", "8f", 0.25, 0.25, 0.25]], "relaxed_in": "r²SCAN", "starting_structure": "a calculated one from the Alexandria database"}, "values": {"plasma_frequency_eV": 6.05, "rms_fermi_velocity_1e5_m_per_s": 9.96, "resistivity_times_mean_free_path_1e-16_ohm_m2": 14.4, "lowest_plasma_frequency_eV": 6.01, "highest_plasma_frequency_eV": 6.12, "resistivity_times_mean_free_path_along_best_axis_1e-16_ohm_m2": 14.4, "resistivity_times_mean_free_path_along_worst_axis_1e-16_ohm_m2": 14.5}, "ground_state": {"method": "r²SCAN", "program": "dft", "energy_above_hull_meV_per_atom": 1, "magnetic_order": "none"}, "notes_on_the_results": {"notes": ["The plasma frequency is 6.01 eV in the ab plane and 6.12 along c, with a root mean square of 6.05. On their own k-mesh, these sums have 0.22 states per eV and atom at the Fermi level.", "The resistivity times λ is 14.4 × 10⁻¹⁶ Ω m² in the ab plane and 14.5 along c, with a harmonic mean of 14.4."]}, "run_times": {"this_property": ["r²SCAN single point with band energies, 2 runs (8 atoms, 7×7×7 k-mesh): 21 s (bands at 59 k-points) and 31 s (bands at 150 k-points) on 4 vCPUs (Intel Xeon).", "r²SCAN single point with band energies (8 atoms, 7×7×7 k-mesh, bands at 320 k-points): 10 s on 16 vCPUs (Intel Xeon).", "BoltzTraP2, band interpolation and Boltzmann transport, 2 runs (8 atoms, 7 bands): 10 s (150 irreducible k-points) and 13 s (59 irreducible k-points) on 4 vCPUs (AMD EPYC).", "Together these used 7.7 vCPU-minutes."]}}